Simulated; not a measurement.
{"formula": "CdSe", "space_group": "P6_3mc", "property": "relaxed structure and ground state", "method": {"name": "MS2", "program": "VASP 6.6.1", "in_general": "The crystal is relaxed with density functional theory in VASP, a plane-wave PAW code, using MS2, a meta-GGA functional, with spin. DFT starts from a learned potential's guess (PET-MAD or PET-OMat) where that lies near the starting structure, and from the starting structure too where the guess goes far. A few collinear magnetic orders are tried wherever a moment survives, and the relaxation keeps the starting symmetry unless such an order lowers it. All this is at 0 K, for perfectly ordered crystals, without zero-point energy, spin–orbit coupling, a Hubbard U or long-range dispersion forces. VASP gives the energies, forces and stresses, and our own optimiser moves the atoms and the cell, with the stress corrected for the finite cutoff. In our tests, runs on one structure settled in states up to 0.17 eV per atom apart, and volumes were up to 8% too small."}, "values": {"volume_Å3_per_atom": 28.51, "density_g_per_cm3": 5.57, "formation_energy_eV_per_atom": -0.585, "band_gap_eV": 0.96, "least_direct_gap_eV": 0.96, "magnetic_order": "none"}, "structure": {"cell": {"a": 4.322, "c": 7.049}, "sites": [["Cd", "2b", "1/3", "2/3", 0], ["Se", "2b", "1/3", "2/3", 0.3758]], "relaxed_in": "MS2", "starting_structure": "a measured one from the Crystallography Open Database", "before_relaxation": {"space_group": "P6_3mc", "cell": {"a": 4.299, "c": 7.01}, "sites": [["Cd", "2b", "1/3", "2/3", 0], ["Se", "2b", "1/3", "2/3", 0.3768]]}}, "measured": ["Measured at an unlisted temperature: a = 4.299 Å and c = 7.010 Å (Freeman et al., Acta Crystallographica A, 1977; COD 9016056). The relaxed volume is 1.6% larger. In the measured cell, the relaxed fractional coordinates put every atom within 0.01 Å of its measured place."], "notes_on_the_results": {"notes": ["Relaxed CdSe: space group P6_3mc, 4 atoms in the primitive cell, 28.51 Å³ per atom, 5.57 g/cm³", "Neighbours: Cd has 4 Se (3 at 2.64 and 1 at 2.65 Å) [CdSe₄ tetrahedron]. Se has 4 Cd (3 at 2.64 and 1 at 2.65 Å).", "Formation energy: −0.585 eV per atom, from hcp Cd (space group P6_3/mmc) and trigonal Se (space group P3_121).", "Magnetism: no moments survive from a start with parallel spins.", "Band gap (MS2): 0.96 eV, direct, at Γ."]}, "run_times": {"this_calculation": ["VASP, MS2 single point, 3 runs (4 atoms): from 48 s (75 k-points, spin-polarised, light settings) to 89 s (288 k-points) on 4 vCPUs (AMD EPYC), summing to 3.4 min.", "The learned potential PET-OMat, finite-difference Hessian to precondition DFT's relaxation (4 atoms): 16 s on 4 vCPUs (AMD EPYC).", "VASP, MS2 relaxation (4 atoms, 108 k-points, 3 steps): 2.4 min on 4 vCPUs (AMD EPYC).", "VASP, MS2 single point with band energies (4 atoms, 245 k-points, bands at 115 k-points): 3.8 min on 4 vCPUs (AMD EPYC).", "Together these used 40 vCPU-minutes."]}}